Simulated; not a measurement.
{"formula": "CoSi", "space_group": "P2_13", "property": "vacancy", "of": {"defect": "Co vacancy", "charge": 0}, "method": {"name": "r²SCAN supercell, relaxed in a fixed cell", "program": "dft", "known_error": "In 25 pure metals the vacancy's energy was 0.3 eV from the measured one on average and up to 1.1 eV off; no alloy or metallic compound was checked, and of magnetic compounds only two oxides, whose O vacancies were 0.3 and 0.9 eV too high."}, "notes": ["It is in a supercell of 72 atoms that repeats every 9.8 Å.", "In the compound the chemical potential of Co is at most its element's, and wherever it is lower, the vacancy costs less by as much."], "caution": "The crystal's structure or ground state is in some doubt; see the notes after the results.", "values": {"formation_energy_with_its_atom_put_in_its_element_eV": 1.21, "the_same_with_no_atom_moved_eV": 1.44, "element_as": "ferromagnetic fcc Co (space group Fm-3m, lower in r²SCAN than its usual form)", "change_of_net_moment_muB": 0.0}, "structure": {"cell": {"a": 4.383}, "sites": [["Co", "4a", 0.1043, 0.1043, 0.1043], ["Si", "4a", 0.4065, 0.4065, 0.4065]], "relaxed_in": "r²SCAN", "starting_structure": "a measured one from the Crystallography Open Database"}, "ground_state": {"method": "r²SCAN", "program": "dft", "energy_above_hull_meV_per_atom": 0, "magnetic_order": "none"}, "notes_on_the_results": {"notes": ["Relaxing moves the nearest atoms: 7 Si by between 0.10 Å inwards and 0.01 Å outwards; 6 Co by 0.04 Å inwards on average.", "A learned potential (PET-OMat) gave DFT its first guess, and found no other low minimum by pushing the atoms around this vacancy.", "The remaining notes are on the crystal's structure and ground state.", "Learned potentials relaxed some other structures of this formula and put them higher, and DFT didn't calculate them, so one may still be lower."]}, "run_times": {"this_property": ["The learned potential PET-OMat, relaxations of a supercell with a vacancy (71 atoms, 1 defect position): 24 s on 16 vCPUs (AMD EPYC).", "r²SCAN relaxation in a fixed cell, 2 runs (3×3×3 k-mesh, 4 steps): 4.1 min (72 atoms) and 10 min (71 atoms) on 16 vCPUs.", "r²SCAN single point, 5 runs: from 23 s (8 atoms, 1,944 k-points) to 32 min (71 atoms, 6×6×6 k-mesh) on 16 vCPUs (AMD EPYC), summing to 75 min.", "r²SCAN single point (8 atoms, 243 k-points): 19 s on 4 vCPUs (AMD EPYC).", "Together these used 24 vCPU-hours.", "Its runs, timed or not, include those on the perfect crystal, but not any shared ones behind its element's energy."]}}